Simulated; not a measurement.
{"formula": "Rb2BrF7", "space_group": "C2/c", "property": "spin–orbit splittings at the band edges", "method": {"name": "r²SCAN with spin–orbit coupling", "program": "dft", "known_error": "In our tests on 11 semiconductors with no atom heavier than tellurium, r²SCAN's split-off energies were typically 5% under the measured ones (in Carrier and Wei, arXiv:cond-mat/0403409), while its gaps are usually too narrow, and its spin splittings have had only one test against measurement (Sakano et al., arXiv:1205.3005)."}, "notes": ["The bands, and so the gap, were made self-consistent with spin–orbit coupling, with no atom moved.", "The crystal has an inversion, which with time reversal keeps every level twofold, so no band's spins are split.", "Coordinates of k are in the reciprocal axes of the conventional cell.", "The remaining notes are on the crystal's structure and ground state.", "The gap of a halide in r²SCAN is typically 25 to 35% too narrow, by our tests."], "structure": {"cell": {"a": 14.309, "b": 6.459, "c": 10.108, "beta": 134.48}, "sites": [["Rb", "8f", 0.1581, 0.1767, 0.2437], ["Br", "4e", 0, 0.7093, 0.25], ["F", "4e", 0, 0.4134, 0.25], ["F", "8f", 0.0802, 0.0267, 0.9172], ["F", "8f", 0.0902, 0.3092, 0.6766], ["F", "8f", 0.1612, 0.3736, 0.9953]], "relaxed_in": "r²SCAN", "starting_structure": "a calculated one from the Alexandria database"}, "values": {"r²SCAN_gap_without_the_coupling_eV": 4.01, "r²SCAN_gap_with_the_coupling_eV": 3.88, "valence_top_at": "near k = (0, 0.39, 0.03)", "conduction_bottom_at": "zone-boundary point k = (0.5, 0.5, 0)", "valence_spin_splitting_meV": 0, "valence_spin_splitting_coefficient_α_eV_Å": 0, "conduction_spin_splitting_meV": 0, "conduction_spin_splitting_coefficient_α_eV_Å": 0}, "ground_state": {"method": "r²SCAN", "program": "dft", "energy_above_hull_meV_per_atom": 43, "magnetic_order": "none"}, "notes_on_the_results": {"notes": ["Without the coupling, neither edge is a threefold level that lies clear of the other bands, so no split-off energy is given."]}, "run_times": {"this_property": ["r²SCAN+SOC single point with band energies (20 atoms, 36 k-points, with a search for the band edges over many further k-points): 26 s on 16 vCPUs (Intel Xeon)."]}}